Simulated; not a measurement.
{"formula": "Fe2IrZn", "space_group": "P4/mmm", "property": "relaxed structure and formation energy", "method": {"name": "r²SCAN", "program": "dft", "known_error": "On magnetic metals in our tests, it missed measured formation enthalpies by 0.08 eV per atom and volumes by 2% on average. Its competing phases and elements may have used any of our builds. Put on one zero, their energies agreed within 0.13 meV per atom in nine of ten, but about one magnetic run in fifty ended in another state."}, "notes": ["A learned potential took the relaxation's first steps, and DFT finished it. No distortion of lower symmetry was looked for, except any that an order of spins or orbitals brings, so the crystal may be unstable against one.", "The values with spin–orbit coupling rest on a further run, with no atom moved and the spins started along c. All the others leave it out.", "The hull is built from a list of measured and predicted phases of these elements, in the same method. Most of those were relaxed by a learned potential and then loosely by DFT, which in a few left the potential's cell as it was.", "In our tests the cohesive energies of 22 transition metals missed by 0.4 eV per atom on average, and a compound carries its elements' errors in proportion.", "The states at the Fermi level are averaged over about 0.1 eV.", "The formation energy is relative to ferromagnetic bcc Fe, fcc Ir and hcp Zn.", "Our list of phases has no other structure of this formula, so none was compared.", "r²SCAN puts the magnetic metals Cr, Fe and Co too low in energy beside many of their compounds, so one that has been made can seem unstable, most of all where that element is among its competing phases. In our tests, the formation energies of CoSb, Co₂P, Zr₂Co, HfCo₂, FeGe, FeSi and Cr₃Si lay about 0.1 to 0.2 eV per atom above measured ones, but those of Pt's alloys with Cr or Fe (CrPt₃, FePt, FePt₃ and Fe₃Pt) lay about as far below.", "r²SCAN can give a metal moments that are too large, or that the real one lacks, and can choose the wrong order."], "values": {"formation_energy_eV_per_atom": -0.144, "energy_above_hull_meV_per_atom": 61, "cohesive_energy_eV_per_atom": 4.63, "band_gap_eV": 0.0, "states_at_fermi_level_per_eV_per_atom": 0.44, "unenhanced_sommerfeld_coefficient_mJ_per_K2_per_mol_of_atoms": 1.03, "density_g_per_cm3": 11.8, "volume_Å3_per_atom": 13.0, "magnetic_order": "ferromagnetic", "kind_of_order_is_decided_in_this_method": true, "net_moment_μB_per_formula_unit": 6.45, "formation_energy_with_spin_orbit_eV_per_atom": -0.141, "band_gap_with_spin_orbit_eV": 0.0, "states_at_fermi_level_with_spin_orbit_per_eV_per_atom": 0.46, "dimensions_of_bonding": 3, "is_polar": false, "nearest_neighbours_Å": {"Fe–Fe": 2.59, "Ir–Zn": 2.59}, "neighbours": {"Fe": "4 Fe at 2.59 Å, 4 Ir at 2.67 Å and 4 Zn at 2.67 Å [cuboctahedron]", "Ir": "4 Zn at 2.59 Å and 8 Fe at 2.67 Å [cuboctahedron]", "Zn": "4 Ir at 2.59 Å and 8 Fe at 2.67 Å [cuboctahedron]"}, "shortest_distances_of_other_pairs_Å": {"Ir–Ir": 3.67, "Zn–Zn": 3.67}, "lowest_mixture_of_other_formulas": [{"formula": "Ir4Zn9", "space_group": "I4/mmm", "share_of_atoms": 0.361, "formation_energy_eV_per_atom": -0.305, "structure_is_from": "our own calculations"}, {"formula": "Fe13Ir3", "space_group": "P4/mmm", "share_of_atoms": 0.333, "formation_energy_eV_per_atom": -0.133, "structure_is_by_analogy": true}, {"formula": "Fe3Ir", "space_group": "P4/mmm", "share_of_atoms": 0.306, "formation_energy_eV_per_atom": -0.164, "structure_is_by_analogy": true}], "energy_above_that_mixture_meV_per_atom": 61}, "structure": {"cell": {"a": 3.665, "c": 3.87}, "sites": [["Fe", "2e", 0, 0.5, 0.5], ["Ir", "1a", 0, 0, 0], ["Zn", "1c", 0.5, 0.5, 0]], "relaxed_in": "r²SCAN", "before_relaxation": {"source": "a calculated one from the Alexandria database", "space_group": "P4/mmm", "cell": {"a": 3.7, "c": 3.853}, "sites": [["Fe", "2e", 0, 0.5, 0.5], ["Ir", "1a", 0, 0, 0], ["Zn", "1c", 0.5, 0.5, 0]]}}, "run_times": {"relaxation_and_ground_state": ["The learned potential PET-OMat, first guess at the structure, which DFT may not use (4 atoms): 7 s on 4 vCPUs (AMD EPYC).", "r²SCAN single point, 12 runs: from 6 s (4 atoms, 810 k-points, light settings) to 35 s (16 atoms, 216 k-points, spin-polarised, light settings) on 4 vCPUs (AMD EPYC), summing to 3.4 min.", "r²SCAN single point, 2 runs (spin-polarised): 12 s (16 atoms, 216 k-points, light settings) and 12 s (8 atoms, 1,944 k-points) on 16 vCPUs (AMD EPYC).", "r²SCAN relaxation (4 atoms, 686 k-points, spin-polarised, 6 steps): 14 s on 4 vCPUs (AMD EPYC).", "r²SCAN relaxation, 3 runs (spin-polarised): from 11 s (8 atoms, 384 k-points, 5 steps) to 17 s (4 atoms, 3,888 k-points, 6 steps) on 16 vCPUs (AMD EPYC), summing to 40 s.", "r²SCAN single point (4 atoms, 810 k-points, spin-polarised, light settings): 28 s on 4 vCPUs (AMD EPYC).", "r²SCAN single point with band energies (4 atoms, 3,888 k-points, bands at 356 k-points, spin-polarised): 10 s on 16 vCPUs (AMD EPYC).", "r²SCAN single point with density of states (4 atoms, 2,662 k-points, spin-polarised): 25 s on 4 vCPUs (AMD EPYC).", "r²SCAN+SOC single point with density of states (4 atoms, 2,662 k-points): 17 s on 16 vCPUs (AMD EPYC).", "Together these used 43 vCPU-minutes."]}}